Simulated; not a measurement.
{"property": "migration barrier, by several methods", "host": "ZrO2", "host_structure": "monoclinic", "defect": "interstitial In", "charge": 1, "unpaired_electrons": 0, "definition": "The highest point of the lowest path that was found on which the guest can travel without end in at least one direction, counted from the defect's lowest form (a form is a relaxed local minimum), at a fixed charge and spin. As for diffusion in equilibrium, the path needn't pass through that form, though a guest that starts there has to get out of it first. The guest may take a host atom's site while that atom stays beside it (within 3.3 Å for the lowest form, unless the path has a lower one, and about 4.7 Å on the way, or 0.3 Å more in the larger cell). It leaves out the energy to form the defect, and any trapping at others. That path is r²SCAN's, for travel within the (1 0 0) plane. A rough first look in r²SCAN tried the charges +3 and +1. This one was taken as the lowest of those over part of the gap. It needn't be the stable one at a given Fermi level.", "in_every_method": "The structures are r²SCAN's, in fixed supercells on the host's r²SCAN lattice, and the other methods' values are at those. A method shares the doubts of those that it builds on. There is no zero-point, thermal or spin–orbit term, and the two functionals have no added dispersion term. The values are for supercells with no spin polarisation, and a state with opposite moments on two parts of the defect can be lower. A charged cell has a uniform background, and no correction, which would nearly cancel in a barrier.", "check_against_measurements": "The only measured barriers of interstitials in oxides were of H, Li and He in TiO₂, SnO₂ and In₂O₃. The methods agreed far better with each other than with those. The search can miss a lower form or path, which no later method would mend, and a measured barrier can include trapping or be along a harder direction.", "methods": [{"method": "r²SCAN", "program": "dft", "how": "Plane-wave PAW DFT, on the host's r²SCAN lattice, with the supercell fixed and all atoms free. Forms were relaxed from many starts and joined by climbing-image elastic bands, in r²SCAN at 420 eV, in 96 sites with one mean-value k-point. The search then went on from its low forms and hops in 240 sites with the Γ point. In all it took 149 relaxations and 104 bands in r²SCAN. r²SCAN's barrier is from single points on the deciding structures, at 520 eV with one mean-value k-point. Those runs were made earlier, and aren't among the times below.", "known_error": "It missed 5 measured barriers in oxides by 0.42 eV on average (at worst 1.16 too low).", "barrier_eV": 2.11}, {"method": "HSE06", "program": "dft", "how": "r²SCAN's value, plus the change from r²SCAN to HSE06 in self-consistent single points, in 96 sites at 520 eV with one mean-value k-point.", "known_error": "It missed 5 measured barriers in oxides by 0.44 eV on average (at worst 1.17 too low).", "barrier_eV": 2.07}, {"method": "RPA+ on r²SCAN's orbitals", "program": "dft", "how": "r²SCAN's value, plus the change from r²SCAN to exact exchange with random-phase correlation and a local short-range correction, evaluated once on r²SCAN's orbitals. That is for the whole cell of 96 sites at 500 eV, without the cores' correlation, at the one k-point (½, ½, 0).", "known_error": "It missed 5 measured barriers in oxides by 0.47 eV on average (at worst 1.16 too low). Another k-point moved its change by up to 0.24 eV in a test with a small gap, and by 0.03 or less in four others.", "barrier_eV": 2.15, "each_run_with_its_scf": ["27.6 minutes on 32 vCPUs, with 27 GiB", "26.4 minutes on 32 vCPUs, with 27 GiB"]}, {"method": "RPA+ on HSE06's orbitals", "program": "dft", "how": "HSE06's value, plus the change from HSE06 to exact exchange with random-phase correlation and a local short-range correction, evaluated once on HSE06's orbitals. That is for the whole cell of 96 sites at 500 eV, without the cores' correlation, at the one k-point (½, ½, 0).", "known_error": "It missed 5 measured barriers in oxides by 0.47 eV on average (at worst 1.16 too low). Other k-points moved its change by up to 0.05 eV in five hops in Si and Ge.", "barrier_eV": 2.15, "each_run_with_its_scf": ["36.6 minutes on 32 vCPUs, with 40 GiB", "39.0 minutes on 32 vCPUs, with 40 GiB"]}, {"method": "CCSD(T) embedded in RPA+", "program": "dft", "how": "The value in RPA+ on HSE06's orbitals, plus the change when coupled cluster with singles, doubles and perturbative triples replaces it for a region around the defect, in the same cell and at the same k-point. It keeps about 8 to 11 virtual natural orbitals for each occupied one, with an MP2 correction for more. The rest of the crystal stays in RPA+.", "known_error": "It missed 5 measured barriers in oxides by 0.46 eV on average (at worst 1.13 too low). A larger region or more virtual orbitals moved it by up to 0.03 eV in five simple closed-shell hops.", "why_null": "It wasn't run, since a region of whole shells, with all the nearest neighbours of the atoms that change, would have over about 48 occupied orbitals, the limit that was set for these machines' memory.", "barrier_eV": null}], "structures": {"about": "r²SCAN's places in the smaller cell, in Å, of the atoms near the change, at the minimum and then at the saddle, where like atoms are paired by nearness. The saddle needn't lie beside the minimum, so the arrows needn't show a single hop, and an atom's periodic image may be nearer to the guest than the place that is shown.", "unit_cell_ang": [[5.154, 0.0, 0.0], [0.0, 5.226, 0.0], [-0.872, 0.0, 5.259]], "supercell_ang": [[-1.744, 0.0, 10.518], [9.436, 0.0, 5.259], [-0.872, 10.451, 5.259]], "atoms": ["In 0.00 0.00 0.00 → 0.08 -0.97 0.39", "O 1.19 -1.61 -0.38 → 2.15 -2.18 -1.28", "Zr -0.72 -2.80 -0.56 → 0.26 -2.47 -1.86", "O 0.52 -4.19 -1.27 → 0.53 -4.35 -1.26", "O -1.86 -1.21 0.74 → -1.90 -0.84 0.82", "O 0.96 -3.25 -3.89 → 0.91 -3.22 -3.70", "O -2.25 -3.83 0.45 → -2.30 -3.76 0.55", "O -1.21 -1.14 -1.87 → -1.31 -1.06 -1.97", "O 0.86 1.24 -1.47 → 0.54 1.07 -1.28", "O 0.63 -0.65 2.27 → 0.59 -0.67 2.43", "O 0.11 -3.31 1.34 → 0.20 -3.16 1.51", "O -1.81 -3.68 -2.19 → -1.65 -3.65 -2.32", "Zr 2.59 0.01 -1.16 → 2.40 -0.01 -1.10", "Zr 1.87 -2.23 1.64 → 2.02 -2.38 1.81", "O 3.37 -3.68 -2.20 → 3.46 -3.84 -2.25", "O 3.98 -1.19 -2.06 → 4.05 -1.08 -2.08", "O 1.61 -0.66 -2.95 → 1.39 -0.69 -2.95", "Zr 2.73 -2.22 -3.67 → 2.84 -2.21 -3.55", "Zr 4.54 -2.66 -0.56 → 4.38 -2.66 -0.59", "O 3.46 -1.07 0.60 → 3.32 -1.08 0.67", "O 2.93 -3.75 0.43 → 2.92 -3.87 0.52", "Zr -1.26 0.46 2.23 → -1.26 0.60 2.30", "O -0.02 2.16 1.56 → 0.08 1.87 1.36", "Zr -0.70 2.65 -0.46 → -0.67 2.59 -0.59", "O -2.46 1.52 0.54 → -2.28 1.55 0.45", "Zr -0.20 -4.81 -3.20 → -0.24 -5.02 -3.26", "Zr -2.92 0.00 -0.93 → -2.94 0.00 -0.96", "O -1.71 1.53 -2.13 → -1.83 1.59 -2.17", "Zr 2.29 -5.23 -1.00 → 2.31 -5.31 -1.00", "O -0.87 -1.07 -4.55 → -0.93 -1.08 -4.55", "Zr -0.14 0.45 -3.23 → -0.29 0.51 -3.21"]}, "run_times": ["r²SCAN single point, in the DFT code, 2 runs (97 atoms): 10 to 12 s each on 16 vCPUs (AMD EPYC).", "HSE06 single point, in the DFT code, 2 runs (97 atoms): 56 to 63 s each on 16 vCPUs (AMD EPYC).", "RPA+ single point on r²SCAN's orbitals, in the DFT code, 2 runs (97 atoms): 1,583 to 1,658 s each on 32 vCPUs (AMD EPYC).", "RPA+ single point on HSE06's orbitals, in the DFT code, 2 runs (97 atoms): 2,197 to 2,342 s each on 32 vCPUs (AMD EPYC)."]}